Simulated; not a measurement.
{"series": "XPS lines: Mg in place of the oxide's cation at the interface, for monoclinic HfO₂ between electrodes, by the electrode", "what_changes": "the electrode. The atom with the hole differs too, as each member says", "about": "These values are gathered from the members' own records, and the series may have further members that aren't given here. A pair of members is compared in the methods that have both. The methods disagree on it if two put it in opposite orders, each by more than any stated margin, and it's otherwise too close to tell if one is within that margin. Signs are counted likewise. A percentage is null where the mean size is within the margin. Agreement between methods doesn't show that they're right.", "quantities": [{"quantity": "the added atom's Mg 2p binding energy from the Fermi level, in eV", "methods_and_checks": ["XPS binding energies by ΔSCF in VASP 6.6.1, with plane waves to 420 eV and PAW potentials, in the meta-GGA r²SCAN, the meta-GGA LAK and the GGA PBEsol, each self-consistent. A binding energy is the total energy with one core electron taken from one atom, less the ground state's, with the atoms held. The valence electrons relax about the hole. The hole is spherical and has no spin, and the other core electrons are frozen, so there are no multiplets, spin–orbit splittings, satellites or widths. The structures were relaxed beforehand in our DFT code's r²SCAN. The runs have the one k-point (¼, ¼, 0), 0.2 eV of Gaussian smearing and no spin. The electron goes to the Fermi level, so the cell stays neutral. The hole's periodic images are removed by this study's own model of a Gaussian charge between grounded plates, with the oxide's calculated optical permittivity. The metal's electrons screen the hole, partly on its own atom, whose gain is counted in the bands within about 1 eV of the Fermi level. Holes are made only in the metal and within about 5.5 Å of it, since in so small a cell a further one and its images can pull the oxide's conduction band down to the Fermi level. The defect has the lowest form that a search found near its site, from starts that were built by rule or proposed by learned potentials. It's named as it was built, and its bonds show what it became. Only a few of the added and near atoms have a hole. Most near ones were picked for a bond to an added atom or for the largest change of their potential in our DFT code, so they aren't typical. The Fermi level sets its charge. Its own images are removed by that model too, with the static permittivity and a charge that is fitted to the far atoms' levels. Each binding energy is calculated as a difference from the same line in a gas, and put on an absolute scale by the measured Mg 2p at 57.64 eV in Mg (as given in de Jesus Oliveira Araújo, J. Mol. Model., 32, 408, 2026). A shift uses no measured value. Against measurements, this study's HSE06 values (r²SCAN's at metals) were off on average by 0.32 eV (28.4%) in 55 shifts of atoms at interfaces or defects (with the right sign in 50 of the 51 of 0.3 eV or more), 0.33 eV (12.1%) in 16 shifts between layers (with the right sign in 16 of the 16 of 0.3 eV or more) and 0.42 eV (42% of a typical shift of 1 eV) in 38 lines counted from another element's or from a metal's Fermi level. Our marks are 25% with nine right signs in ten for each of the first two groups, and 0.5 eV for the third. By those, the first misses. Without GeO₂'s values, whose miss led us to change Ge's PAW file, the first group was 0.29 eV (26.6%) off, and the first misses. 49 more measured values have no calculated one. A measured peak's assignment to a bonding is itself often inferred, and some were measured on another shell, as Ga's and Ge's 3d. As a test of the frozen core, HSE06's shifts between gas molecules were set against all-electron ΔSCF in PySCF: Mg 2p was, in one shift, 0.18 eV (11%) too large. Each value is one atom's, in one small model, and atoms of one bonding differ by a few tenths of an eV in a glass. The core is frozen but for the hole."], "members": [{"member": "Mo(110) with 5.6 more O per nm², on the oxide's (010) face: Mg in place of Hf (built at Hf91), 3.2 Å into the monoclinic HfO₂(010) from the electrode's outer plane at interface 1: Mg256, added, with bonds to seven O", "r²SCAN": 49.84, "LAK": 50.14, "PBEsol": 49.61}, {"member": "TiN(001) with 3.7 more O per nm², on the oxide's (010) face: Mg in place of Hf (built at Hf131), 3.2 Å into the monoclinic HfO₂(010) from the electrode's outer plane at interface 1: Mg297, added, with bonds to five O", "r²SCAN": 49.94, "LAK": 50.27, "PBEsol": 49.66}, {"member": "TiN(001), on the oxide's (010) face: Mg in place of Hf (built at Hf136), 3.2 Å into the monoclinic HfO₂(010) from the electrode's outer plane at interface 1: Mg289, added, with bonds to five O", "r²SCAN": 50.64, "LAK": 51.01, "PBEsol": 50.28}, {"member": "Ti₃AlC(001), on the oxide's (001) face: Mg in place of Hf (built at Hf114), 2.9 Å into the monoclinic HfO₂(001) from the electrode's outer plane at interface 1: Mg277, added, with bonds to four O", "r²SCAN": 50.8, "LAK": 51.08, "PBEsol": 50.48}], "agreement": {"margin": 0.1, "all methods": {"on_each_member's_sign": {"agree": 4, "disagree": 0}, "on_each_pair's_order": {"agree": 4, "disagree": 0, "too_close_to_tell": 2}}, "LAK against r²SCAN": {"on_each_member's_sign": {"agree": 4, "disagree": 0}, "on_each_pair's_order": {"agree": 4, "disagree": 0, "too_close_to_tell": 2}, "mean_difference": 0.32, "mean_absolute_difference_as_percent_of_the_mean_size": 0.6, "mean_absolute_difference_in_changes_between_members_as_percent_of_their_mean_size": 8.4}, "PBEsol against r²SCAN": {"on_each_member's_sign": {"agree": 4, "disagree": 0}, "on_each_pair's_order": {"agree": 5, "disagree": 0, "too_close_to_tell": 1}, "mean_difference": -0.298, "mean_absolute_difference_as_percent_of_the_mean_size": 0.6, "mean_absolute_difference_in_changes_between_members_as_percent_of_their_mean_size": 12.0}}}, {"quantity": "the change that the defect makes in an atom's O 1s binding energy, in eV", "methods_and_checks": ["XPS binding energies by ΔSCF in VASP 6.6.1, with plane waves to 420 eV and PAW potentials, in the meta-GGA r²SCAN, the meta-GGA LAK and the GGA PBEsol, each self-consistent. A binding energy is the total energy with one core electron taken from one atom, less the ground state's, with the atoms held. The valence electrons relax about the hole. The hole is spherical and has no spin, and the other core electrons are frozen, so there are no multiplets, spin–orbit splittings, satellites or widths. The structures were relaxed beforehand in our DFT code's r²SCAN. The runs have the one k-point (¼, ¼, 0), 0.2 eV of Gaussian smearing and no spin. The electron goes to the Fermi level, so the cell stays neutral. The hole's periodic images are removed by this study's own model of a Gaussian charge between grounded plates, with the oxide's calculated optical permittivity. The metal's electrons screen the hole, partly on its own atom, whose gain is counted in the bands within about 1 eV of the Fermi level. Holes are made only in the metal and within about 5.5 Å of it, since in so small a cell a further one and its images can pull the oxide's conduction band down to the Fermi level. The defect has the lowest form that a search found near its site, from starts that were built by rule or proposed by learned potentials. It's named as it was built, and its bonds show what it became. Only a few of the added and near atoms have a hole. Most near ones were picked for a bond to an added atom or for the largest change of their potential in our DFT code, so they aren't typical. The Fermi level sets its charge. Its own images are removed by that model too, with the static permittivity and a charge that is fitted to the far atoms' levels. Each binding energy is calculated as a difference from the same line in a gas, and put on an absolute scale by the measured O 1s at 539.9 eV in H₂O (as given in Huang, J. Chem. Theory Comput., 20, 7990, 2024). A shift uses no measured value. Against measurements, this study's HSE06 values (r²SCAN's at metals) were off on average by 0.32 eV (28.4%) in 55 shifts of atoms at interfaces or defects (with the right sign in 50 of the 51 of 0.3 eV or more), 0.33 eV (12.1%) in 16 shifts between layers (with the right sign in 16 of the 16 of 0.3 eV or more) and 0.42 eV (42% of a typical shift of 1 eV) in 38 lines counted from another element's or from a metal's Fermi level. Our marks are 25% with nine right signs in ten for each of the first two groups, and 0.5 eV for the third. By those, the first misses. Without GeO₂'s values, whose miss led us to change Ge's PAW file, the first group was 0.29 eV (26.6%) off, and the first misses. 49 more measured values have no calculated one. A measured peak's assignment to a bonding is itself often inferred, and some were measured on another shell, as Ga's and Ge's 3d. Of the shifts in the first two groups, O's 12 were 0.50 eV (32.1%) off. As a test of the frozen core, HSE06's shifts between gas molecules were set against all-electron ΔSCF in PySCF: O 1s was, on average over 15 shifts, 0.02 eV (1%) off. Each value is one atom's, in one small model, and atoms of one bonding differ by a few tenths of an eV in a glass. The core is frozen but for the hole."], "members": [{"member": "Mo(110) with 5.6 more O per nm², on the oxide's (010) face: Mg in place of Hf (built at Hf91), 3.2 Å into the monoclinic HfO₂(010) from the electrode's outer plane at interface 1: O101, bonded to the added Mg, with bonds to three Hf and one Mg", "r²SCAN": -0.66, "LAK": -0.66, "PBEsol": -0.62}, {"member": "Mo(110) with 5.6 more O per nm², on the oxide's (010) face: Mg in place of Hf (built at Hf91), 3.2 Å into the monoclinic HfO₂(010) from the electrode's outer plane at interface 1: O107, bonded to the added Mg, with bonds to two Hf and one Mg", "r²SCAN": -0.53, "LAK": -0.53, "PBEsol": -0.49}, {"member": "TiN(001) with 3.7 more O per nm², on the oxide's (010) face: Mg in place of Hf (built at Hf131), 3.2 Å into the monoclinic HfO₂(010) from the electrode's outer plane at interface 1: O121, bonded to the added Mg, with bonds to one Mg and one Ti", "r²SCAN": -0.57, "LAK": -0.56, "PBEsol": -0.51}, {"member": "TiN(001) with 3.7 more O per nm², on the oxide's (010) face: Mg in place of Hf (built at Hf131), 3.2 Å into the monoclinic HfO₂(010) from the electrode's outer plane at interface 1: O139, bonded to the added Mg, with bonds to two Hf and one Mg", "r²SCAN": -0.48, "LAK": -0.48, "PBEsol": -0.45}, {"member": "TiN(001), on the oxide's (010) face: Mg in place of Hf (built at Hf136), 3.2 Å into the monoclinic HfO₂(010) from the electrode's outer plane at interface 1: O128, bonded to the added Mg, with bonds to one Hf, one Mg and one Ti", "r²SCAN": -0.78, "LAK": -0.77, "PBEsol": -0.75}, {"member": "TiN(001), on the oxide's (010) face: Mg in place of Hf (built at Hf136), 3.2 Å into the monoclinic HfO₂(010) from the electrode's outer plane at interface 1: O141, bonded to the added Mg, with bonds to three Hf and one Mg", "r²SCAN": -0.29, "LAK": -0.28, "PBEsol": -0.26}, {"member": "Ti₃AlC(001), on the oxide's (001) face: Mg in place of Hf (built at Hf114), 2.9 Å into the monoclinic HfO₂(001) from the electrode's outer plane at interface 1: O120, bonded to the added Mg, with bonds to two Hf and one Mg", "r²SCAN": -0.41, "LAK": -0.4, "PBEsol": -0.41}, {"member": "Ti₃AlC(001), on the oxide's (001) face: Mg in place of Hf (built at Hf114), 2.9 Å into the monoclinic HfO₂(001) from the electrode's outer plane at interface 1: O123, 2.7 Å from the defect's centre, with bonds to three Hf", "r²SCAN": -0.6, "LAK": -0.6, "PBEsol": -0.57}], "agreement": {"margin": 0.1, "all methods": {"on_each_member's_sign": {"agree": 8, "disagree": 0}, "on_each_pair's_order": {"agree": 18, "disagree": 0, "too_close_to_tell": 10}}, "LAK against r²SCAN": {"on_each_member's_sign": {"agree": 8, "disagree": 0}, "on_each_pair's_order": {"agree": 20, "disagree": 0, "too_close_to_tell": 8}, "mean_difference": 0.005, "mean_absolute_difference_as_percent_of_the_mean_size": 0.9, "mean_absolute_difference_in_changes_between_members_as_percent_of_their_mean_size": 3.1}, "PBEsol against r²SCAN": {"on_each_member's_sign": {"agree": 8, "disagree": 0}, "on_each_pair's_order": {"agree": 18, "disagree": 0, "too_close_to_tell": 10}, "mean_difference": 0.0325, "mean_absolute_difference_as_percent_of_the_mean_size": 6.0, "mean_absolute_difference_in_changes_between_members_as_percent_of_their_mean_size": 9.8}}}]}